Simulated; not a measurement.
{"formula": "KBa2AcF8", "space_group": "I-4m2", "property": "orbital make-up of the electronic states", "method": {"name": "r²SCAN, with Löwdin's projections of the states", "program": "our DFT code", "known_error": "In our tests on 61 crystals, our DFT code and VASP agreed within 0.05 eV on a centre and 1 point on a share nine times in ten, but another choice of orbitals often changes a share by 10 to 60% of itself, and typically moves a centre by 0.1 eV, or by 0.3 for an early metal's d and 0.7 for a metal's p."}, "notes": ["Our DFT code projects the states on free atoms' orbitals, made orthogonal by Löwdin's method, and our own script averages over energy, so counts and shares are approximate.", "A shell's centre is the mean energy of the middle 80% of its filled states, over all its element's atoms, and its marks are the means around their 10% and 90% points. Its count includes its share of the bonds, so a formally empty shell has one too.", "What a shell has below the lowest energy that is counted, as in the 2s bands of N, O and F, is left out, so its count can be short.", "Energies are from the valence-band top, and states are counted down to −12 eV, or −17 for K 3p and Ba 5p. A shell may have gaps between its marks, so its centre is a mean and needn't be a level. Weight in a distant band can pull a mark far out, and the centre too.", "The shares of the highest filled and the lowest empty state are means over any states that are degenerate with them. Those within 0.3 eV can differ, since a flatter band nearby can outweigh that state.", "The empty d shell of Ba is projected on for the shares, and not for the counts.", "The d shells of Ba and Ac are wide enough to take in part of the neighbours' states, so their weight in the filled states can be too high.", "The f shell of Ac is empty in the free atom, so its count is mixed in from other states, and its weight in the filled states depends much on the projection.", "These states are calculated without spin–orbit coupling, which would split Ba 5p.", "The remaining notes are on the crystal's structure and ground state.", "The gap of a halide in r²SCAN is typically 25 to 35% too narrow, by our tests."], "caution": "Some of these results are doubtful; see the notes after them.", "values": {"filled_shells": {"K 3p": {"electrons_per_atom": 6.0, "centre_eV": -8.91, "lower_mark_eV": -8.9, "upper_mark_eV": -8.9}, "Ba 5p": {"electrons_per_atom": 5.9, "centre_eV": -8.03, "lower_mark_eV": -8.1, "upper_mark_eV": -6.6}, "Ac 6d": {"electrons_per_atom": 0.9, "centre_eV": -1.31, "lower_mark_eV": -2.5, "upper_mark_eV": -0.8}, "Ac 5f": {"electrons_per_atom": 0.4, "centre_eV": -0.73, "lower_mark_eV": -3.1, "upper_mark_eV": -0.1}, "F 2p": {"electrons_per_atom": 5.7, "centre_eV": -0.66, "lower_mark_eV": -1.4, "upper_mark_eV": -0.1}}, "shares_within_0.3_eV_of_the_valence_band_top_percent": {"F 2p": 95, "Ac 5f": 1, "the rest": 4}, "shares_within_0.3_eV_of_the_conduction_band_bottom_percent": {"Ba 5d": 3, "F 2p": 2, "Ac 6d": 1, "the rest": 94}, "shares_of_the_highest_filled_state_percent": {"F 2p": 99}, "shares_of_the_lowest_empty_state_percent": {"Ba 5d": 2, "the rest": 97}}, "structure": {"cell": {"a": 6.111, "c": 12.278}, "sites": [["K", "2a", 0, 0, 0], ["Ba", "2b", 0, 0, 0.5], ["Ba", "2c", 0, 0.5, 0.25], ["Ac", "2d", 0, 0.5, 0.75], ["F", "16j", 0.2348, 0.2555, 0.6324]], "relaxed_in": "r²SCAN", "starting_structure": "a calculated one from the Alexandria database"}, "ground_state": {"method": "r²SCAN", "program": "our DFT code", "energy_above_hull_meV_per_atom": 9, "magnetic_order": "none"}, "notes_on_the_results": {"notes": ["The highest energy at which K 3p holds most of the states is −8.89 eV, and the next band begins 0.70 eV above that. The highest energy at which Ba 5p holds most of the states is −7.84 eV, and the next band begins 6.10 eV above that.", "The rest of the states lies in shells that aren't named, such as most elements' outer s, or in no orbital, as between the atoms. At the conduction-band bottom it is so large that the named shells are a poor description. Most metals' empty p shells aren't projected on, so their neighbours' counts and shares take in part of that weight."]}, "run_times": {"this_property": ["Our DFT code, r²SCAN single point with density of states, 2 runs (12 atoms, 5×5×5 k-mesh, 10×10×10 k-mesh for the density of states): 32 to 33 s each on 16 vCPUs (Intel Xeon).", "Of these, the runs added for the analysis of the shells (methods run: r²SCAN) used 8.8 vCPU-minutes.", "Of these, the runs added for the analysis of the band edges (methods run: r²SCAN) used 8.5 vCPU-minutes.", "A calculation may also rest on runs that weren't added for it."]}}